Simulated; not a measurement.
{"material": "amorphous Zr₆₆Hf₁₈Mg₁₆ oxide", "family": "amorphous high-κ oxides", "design": {"base": "Zr", "second": "Mg", "second_percent": 16, "third": "Hf", "third_percent": 18, "fourth": null, "fourth_percent": 0, "nitrogen": 0}, "nominal_atomic_percent": {"Hf": 6.34, "Mg": 5.63, "O": 64.79, "Zr": 23.24}, "method": "One cell of this glass, which learned potentials quenched from the melt and DFT then relaxed. One cell's values scatter about the glass's. Springs kept the hot anions from pairing. So fast a quench leaves more disorder than a real glass has, and the composition may really crystallise or unmix. VASP then calculated the cells in r²SCAN+rVV10 at one k-point, without spin. A cell counts as relaxed if no force is over 0.15 eV/Å. A learned potential proposes how the ions follow a strain or a field, and directions in which it slides are pinned. That can leave one cell's modulus a fifth too high. The moduli are Voigt's averages, an upper bound. Neighbours are counted within 1.32 times the cation's usual distance to its three nearest anions, and their means are over the cations. The mean bond length averages each kind of bond's median. The formation energy is from the elements' crystals and molecules, whose runs had their own cutoff and k-meshes, with no correction. The electrons' responses are plain r²SCAN's. The spectrum is of independent electrons on a finer mesh, with the empty bands raised by HSE06's shift. Tauc's line is fitted where α is 30,000 to 200,000 per cm, and no gap is given where it ends well below the cells' lowest transitions. The index is at 633 nm, from ε∞ in a finite field, with that spectrum's dispersion.", "check_against_measurements": {"summary": "Against measurements on dense films and bulk glasses of oxides and oxynitrides, this method's mean error, and its root-mean-square error in a change, were: density 1% low and 5% (45 cases); Young's modulus 18% low and 21% (29 cases); index 1% high and 3% (34 cases); dielectric constant κ 3% low and 37% (76 cases); Tauc gap 13% low and 23% (31 cases, and 1 with no value). Over amorphous materials of all sorts, they were 1% high and 2% for 50 bond lengths, and 1% high and 13% for 53 coordination numbers. No formation energy or thermal conductivity was compared.", "properties": {"density": {"bar": "met", "least_change_taken_as_resolved": "12%"}, "Young's modulus": {"bar": "missed, with an error in a change of 21% (23% among films), against a bar of 11% and 64% for predicting no change", "least_change_taken_as_resolved": "26%"}, "refractive index": {"bar": "missed, with an error in a change of 4.1% among films, against a bar of 3.5% and 19% for predicting no change", "least_change_taken_as_resolved": "7%"}, "dielectric constant κ": {"bar": "missed, with an error in a change of 37% (45% among films), against a bar of 15% and 90% for predicting no change", "least_change_taken_as_resolved": "57%"}, "Tauc gap": {"bar": "missed, with an error in a change of 23%, against a bar of 9% and 39% for predicting no change", "least_change_taken_as_resolved": "26%"}, "mean bond length": {"bar": "missed, with an error in a change of 2.7% among films, against a bar of 2% and 22% for predicting no change", "least_change_taken_as_resolved": "4%"}, "mean coordination number": {"bar": "missed, with an error in a change of 13% (15% among films), against a bar of 10% and 69% for predicting no change", "least_change_taken_as_resolved": "17%"}}}, "known_limit": "In the comparison with measurements, five of nine films with much La or Zr had a calculated κ of 1.6 to 1.8 times the measured one, though two of LaLuO₃ had a third too little. So a rise in κ that comes from adding either may not be real.", "atoms_in_the_cell": {"Hf": 6, "Mg": 6, "O": 64, "Zr": 23}, "density_g_per_cm3": 5.831, "youngs_modulus_gpa": 139.592, "mean_coordination": 6.029, "mean_bond_length_angstrom": 2.103, "formation_energy_ev_per_atom": -3.577, "static_dielectric_constant": 19.396, "refractive_index": 2.094, "tauc_gap_ev": 5.401, "bulk_modulus_gpa": 131.513, "shear_modulus_gpa": 52.752, "electronic_dielectric_constant": 4.247, "hse06_gap_between_levels_at_gamma_ev": 5.158, "failures": [], "structure_from_the_learned_potential": {"cubic_cell_side_angstrom": 10.721, "positions_angstrom": {"Hf": [[4.59, 9.925, 2.375], [4.779, 9.907, 5.341], [2.223, 2.871, 7.981], [5.426, 1.908, 6.925], [7.199, 9.052, 7.373], [4.904, 2.604, 1.27]], "Mg": [[9.049, 5.913, 8.686], [1.016, 6.077, 9.999], [5.163, 10.332, 10.018], [10.619, 7.954, 7.061], [10.36, 2.738, 3.66], [2.479, 7.511, 4.526]], "O": [[6.614, 2.852, 10.626], [0.334, 2.43, 8.671], [2.695, 9.764, 1.513], [5.855, 8.23, 5.989], [9.496, 1.424, 5.802], [4.609, 5.991, 8.206], [4.27, 4.049, 0.042], [9.981, 6.464, 3.539], [8.273, 7.718, 8.297], [8.168, 10.427, 0.302], [9.349, 7.137, 5.824], [6.175, 2.632, 2.68], [3.54, 3.595, 2.556], [8.216, 7.612, 0.377], [1.229, 6.727, 6.042], [10.642, 7.382, 8.963], [2.844, 9.14, 5.757], [5.996, 0.899, 8.83], [3.336, 9.792, 9.596], [10.025, 4.718, 10.089], [8.37, 9.457, 5.61], [3.751, 6.097, 5.295], [6.606, 3.509, 7.583], [9.151, 3.927, 4.695], [0.632, 1.376, 1.228], [5.401, 8.762, 0.916], [7.156, 7.609, 3.324], [0.079, 9.616, 0.713], [0.95, 4.386, 3.961], [1.268, 1.712, 4.087], [9.551, 4.803, 7.123], [2.334, 2.023, 10.075], [2.104, 3.998, 6.253], [2.716, 7.144, 0.188], [0.84, 10.378, 9.026], [8.706, 2.001, 8.139], [0.469, 9.742, 6.515], [4.222, 2.465, 5.438], [0.098, 6.951, 0.939], [4.089, 0.174, 7.045], [7.456, 5.132, 9.58], [2.737, 7.767, 8.058], [1.65, 4.629, 0.747], [1.94, 4.829, 8.673], [3.448, 0.155, 3.964], [6.082, 10.474, 3.703], [6.628, 5.144, 4.886], [4.216, 3.029, 8.204], [9.18, 2.149, 0.12], [9.109, 9.952, 3.186], [4.665, 0.693, 0.91], [4.315, 8.406, 3.758], [1.68, 1.138, 6.853], [7.531, 5.094, 1.896], [8.734, 1.729, 3.066], [6.45, 0.146, 6.285], [10.012, 3.759, 1.832], [5.051, 6.094, 2.576], [7.026, 2.377, 5.262], [1.028, 8.915, 3.661], [5.749, 8.832, 8.817], [2.166, 6.548, 2.715], [8.765, 10.219, 8.498], [5.246, 6.274, 10.694]], "Zr": [[2.806, 5.865, 7.107], [0.369, 5.374, 2.227], [5.494, 6.733, 4.528], [9.502, 0.483, 1.59], [2.71, 3.133, 4.393], [0.511, 3.049, 10.673], [6.598, 7.082, 1.356], [2.448, 9.859, 7.687], [7.361, 3.852, 3.628], [4.245, 7.663, 9.489], [1.573, 10.535, 4.764], [10.371, 0.767, 7.57], [9.391, 8.673, 9.953], [8.388, 3.227, 6.601], [3.573, 5.541, 1.312], [7.858, 0.49, 4.605], [5.565, 4.46, 9.18], [1.873, 0.172, 10.717], [1.403, 8.235, 1.732], [8.916, 8.136, 4.106], [10.434, 5.477, 5.4], [7.738, 1.17, 9.641], [8.323, 4.074, 0.354]]}}, "structure_relaxed_by_dft": {"cubic_cell_side_angstrom": 10.731, "positions_angstrom": {"Hf": [[4.588, 9.932, 2.385], [4.784, 9.92, 5.347], [2.229, 2.863, 7.97], [5.437, 1.919, 6.931], [7.204, 9.065, 7.379], [4.906, 2.604, 1.258]], "Mg": [[9.052, 5.919, 8.687], [1.017, 6.082, 10.004], [5.17, 10.342, 10.038], [10.689, 7.948, 7.06], [10.365, 2.735, 3.665], [2.496, 7.52, 4.537]], "O": [[6.618, 2.852, 10.653], [0.335, 2.444, 8.646], [2.688, 9.775, 1.532], [5.86, 8.241, 5.999], [9.51, 1.418, 5.798], [4.609, 5.997, 8.227], [4.269, 4.058, 0.043], [9.966, 6.443, 3.54], [8.256, 7.723, 8.321], [8.168, 10.454, 0.303], [9.392, 7.162, 5.834], [6.14, 2.64, 2.709], [3.534, 3.595, 2.548], [8.225, 7.63, 0.381], [1.246, 6.721, 6.045], [10.644, 7.38, 8.962], [2.855, 9.148, 5.77], [5.996, 0.904, 8.846], [3.338, 9.8, 9.615], [10.043, 4.727, 10.087], [8.354, 9.455, 5.602], [3.773, 6.113, 5.311], [6.617, 3.519, 7.599], [9.169, 3.923, 4.705], [0.633, 1.391, 1.223], [5.397, 8.767, 0.922], [7.183, 7.627, 3.33], [0.082, 9.631, 0.702], [0.953, 4.371, 3.961], [1.259, 1.697, 4.08], [9.562, 4.812, 7.125], [2.331, 2.025, 10.066], [2.12, 4.002, 6.251], [2.718, 7.154, 0.198], [0.849, 10.405, 9.03], [8.708, 1.994, 8.134], [0.475, 9.747, 6.523], [4.214, 2.458, 5.455], [0.106, 6.952, 0.934], [4.105, 0.181, 7.062], [7.467, 5.14, 9.601], [2.735, 7.774, 8.069], [1.647, 4.637, 0.745], [1.937, 4.817, 8.679], [3.442, 0.146, 3.975], [6.081, 10.491, 3.711], [6.658, 5.149, 4.886], [4.223, 3.032, 8.216], [9.199, 2.156, 0.099], [9.144, 9.995, 3.2], [4.647, 0.692, 0.92], [4.322, 8.414, 3.766], [1.693, 1.134, 6.842], [7.525, 5.089, 1.896], [8.713, 1.759, 3.057], [6.458, 0.149, 6.293], [10.01, 3.764, 1.83], [5.053, 6.103, 2.589], [7.029, 2.38, 5.279], [1.01, 8.899, 3.677], [5.745, 8.848, 8.819], [2.165, 6.554, 2.733], [8.773, 10.226, 8.503], [5.251, 6.282, 10.712]], "Zr": [[2.822, 5.864, 7.117], [0.368, 5.377, 2.235], [5.517, 6.743, 4.536], [9.507, 0.496, 1.591], [2.707, 3.127, 4.386], [0.522, 3.062, 10.662], [6.609, 7.077, 1.367], [2.47, 9.877, 7.697], [7.374, 3.839, 3.621], [4.246, 7.677, 9.51], [1.558, 10.537, 4.776], [10.381, 0.767, 7.573], [9.392, 8.68, 9.949], [8.399, 3.234, 6.605], [3.577, 5.542, 1.32], [7.853, 0.494, 4.612], [5.57, 4.467, 9.194], [1.87, 0.168, 0.003], [1.405, 8.233, 1.733], [8.958, 8.161, 4.107], [10.445, 5.482, 5.4], [7.74, 1.183, 9.647], [8.343, 4.08, 0.351]]}}, "run_times": ["melt and quench on the learned potential PET-MAD-S 1.6 (with VASP's single points, to correct its pressure), 6 runs (99 to 102 atoms): 5,259 to 8,126 s each on 4 vCPUs (AMD EPYC).", "r²SCAN+rVV10 relaxation in VASP, 6 runs (99 to 102 atoms): 288 to 765 s each on 16 vCPUs (AMD EPYC, Intel Xeon).", "r²SCAN response to a field in VASP, 4 runs (99 to 102 atoms): 1,018 to 1,436 s each on 16 vCPUs (AMD EPYC, Intel Xeon).", "r²SCAN+rVV10 force constants in VASP, 4 runs (99 to 102 atoms): 450 to 854 s each on 16 vCPUs (AMD EPYC, Intel Xeon).", "r²SCAN+rVV10 elastic constants in VASP, 6 runs (99 to 102 atoms): 605 to 1,125 s each on 16 vCPUs (AMD EPYC, Intel Xeon).", "HSE06 levels in VASP, 4 runs (99 to 102 atoms): 160 to 357 s each on 16 vCPUs (Intel Xeon).", "r²SCAN optical spectrum in VASP, 4 runs (99 to 102 atoms): 470 to 634 s each on 16 vCPUs (AMD EPYC, Intel Xeon)."]}